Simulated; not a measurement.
{"formula": "Ni2Cu5Zn2", "space_group": "Cm", "property": "optical response and colour of a metal", "method": {"name": "r²SCAN", "program": "dft", "known_error": "In our tests on 21 metals, its reflectance near 633 nm missed the measured one by 4 percentage points in the median, but by 19 to 28 in copper, TiN and AuAl₂, and in an earlier test by 38 in VN."}, "notes": ["The spectrum is that of independent particles, without local fields or spin–orbit coupling. The free electrons' damping isn't calculated, but taken as 0.1 eV. The transitions between bands are smeared by 0.1 eV, and their lifetimes, which would smooth peaks and dips, are left out.", "A reflectance is a flat surface's at normal incidence, and the colour is that of its mirror reflection in daylight. They and ε are means over polarisations. The film is free-standing and has that mean ε, and the sunlight is AM1.5G. The sphere is far smaller than the wavelength, and a value for a range is a mean over photon energy.", "r²SCAN puts the filled d bands of Cu too high, so any transitions from them begin too low, in a true metal by some tenths of an eV.", "The lowest plasmon is taken as the first energy at which ε₁ rises through zero with an ε₂ under 2, or under 5 if that zero is sharp. The strongest peak of energy loss can lie far higher. Over 8 eV ε₁ often grazes zero, so the plasmon can be many eV wide, and another zero could have counted. Its energy hasn't been tested against measurement."], "structure": {"cell": {"a": 8.019, "b": 3.569, "c": 7.652, "beta": 108.59}, "sites": [["Ni", "2a", 0, 0, 0], ["Ni", "2a", 0.0017, 0, 0.3315], ["Cu", "2a", 0.0028, 0, 0.664], ["Cu", "2a", 0.3347, 0, 0.1117], ["Cu", "2a", 0.3373, 0, 0.4431], ["Cu", "2a", 0.6672, 0, 0.552], ["Cu", "2a", 0.6686, 0, 0.8904], ["Zn", "2a", 0.3373, 0, 0.7804], ["Zn", "2a", 0.6657, 0, 0.2209]], "relaxed_in": "r²SCAN", "starting_structure": "a calculated one from the Alexandria database"}, "values": {"unscreened_plasma_energy_of_free_electrons_eV": 6.51, "least_unscreened_plasma_energy_over_polarisations_eV": 5.41, "polarisation_of_plasmon_and_onset": "in the direction in which the crystal conducts best", "lowest_plasmon_eV": 10.88, "interband_onset_eV": null, "reflectance_percent": {"450 nm": 60, "550 nm": 65, "633 nm": 67, "650 nm": 68}, "permittivity_at_633_nm": {"ε1": -11, "ε2": 17}, "interband_ε2": {"0.5 eV": 37, "0.75 eV": 30, "1 eV": 30, "1.25 eV": 26, "1.5 eV": 22, "2 eV": 16, "3 eV": 8.5, "5 eV": 7.1}, "plasmonic_quality_−ε1/ε2_at_633_nm": 0.69, "colour_CIELAB": {"L*": 84, "a*": 0, "b*": 4, "C*": 4}, "sunlight_absorbed_by_an_opaque_piece_percent": 29, "daylight_through_a_10_nm_film_percent": 27, "width_of_hyperbolic_range_eV": 0.0, "absorption_of_a_small_sphere_in_water_um2_per_um3": {"400 to 700 nm": 20, "700 to 1350 nm": 3.9}, "mean_interband_ε2_from_800_to_2500_nm": 28}, "ground_state": {"method": "r²SCAN", "program": "dft", "energy_above_hull_meV_per_atom": 38, "magnetic_order": "none"}, "notes_on_the_results": {"notes": ["The free electrons' plasma energy is 6.51 eV (7.2 perpendicular to the bc plane, 6.8 along b and 5.4 along c). The plasmon is given for light polarised in the direction in which the crystal conducts best. With the transitions between bands, the lowest plasmon lies at 10.88 eV, where that polarisation's ε₁ rises through zero and ε₂, with the free electrons' part, is 1.8.", "For light polarised in the direction in which the crystal conducts best, the ε₂ of the transitions between bands is already over 1 at 0.3 eV, the lowest energy that is looked at, so no onset is given. A clear window, in which it stays under 1 just above the plasmon, is looked for only where the plasmon lies under 5 eV.", "At 633 nm, depending on the polarisation, the reflectance runs from 66 to 69%, a contrast of 3 points.", "The absorption of a small sphere of it in water has no strong, clear peak between 0.5 and 5 eV, but rises to 69 μm² per μm³ by 5 eV. The sphere's plasmon needs ε₁ near −3.5 and a small ε₂."]}, "run_times": {"this_property": ["r²SCAN single point with independent-particle optics (9 atoms, 576 k-points, 288-point k-mesh for the optics, 125 bands, k·p interpolation between the k-points): 2.7 min on 4 vCPUs (AMD EPYC)."]}}